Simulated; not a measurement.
{"formula": "C4O8N8Cl4", "space_group": "P2_1/c", "property": "electric field gradients and quadrupole couplings", "method": {"name": "r²SCAN+rVV10", "program": "dft", "known_error": "In our tests on 74 crystals, 83 quadrupole couplings of various elements lay typically 10% from the measured ones, and within 25% four times in five, though small ones can be far off."}, "notes": ["The gradients are for atoms at rest. Vzz is the tensor's principal value of largest size. A coupling is the size of eQVzz/h, for the isotope's tabulated quadrupole moment Q (Stone, IAEA, INDC(NDS)-0833, 2021). A site's number counts its element's sites in the structure's order."], "caution": "The crystal's structure or ground state is in some doubt; see the notes after the results.", "structure": {"cell": {"a": 7.729, "b": 7.004, "c": 13.313, "beta": 113.41}, "sites": [["C", "4e", 0.0307, 0.1991, 0.0842], ["C", "4e", 0.167, 0.7394, 0.4241], ["O", "4e", 0.1526, 0.0757, 0.4142], ["O", "4e", 0.1777, 0.5721, 0.7772], ["O", "4e", 0.2351, 0.6897, 0.1095], ["O", "4e", 0.4698, 0.6996, 0.0585], ["N", "4e", 0.0709, 0.0477, 0.0293], ["N", "4e", 0.1585, 0.1929, 0.6515], ["N", "4e", 0.166, 0.5643, 0.8646], ["N", "4e", 0.3055, 0.7141, 0.0441], ["Cl", "4e", 0.2543, 0.5591, 0.3702], ["Cl", "4e", 0.3836, 0.2629, 0.1723]], "relaxed_in": "r²SCAN+rVV10", "starting_structure": "a measured one from the Crystallography Open Database"}, "values": {"sites": {"C1": {"Vzz_1e21_V_per_m2": -1.48, "asymmetry": 0.38}, "C2": {"Vzz_1e21_V_per_m2": -2.17, "asymmetry": 0.27}, "O1": {"Vzz_1e21_V_per_m2": -21.6, "asymmetry": 0.62, "isotope": "17O", "quadrupole_coupling_size_MHz": 13.4, "highest_NQR_line_MHz": 3.78}, "O2": {"Vzz_1e21_V_per_m2": -21.7, "asymmetry": 0.56, "isotope": "17O", "quadrupole_coupling_size_MHz": 13.4, "highest_NQR_line_MHz": 3.82}, "O3": {"Vzz_1e21_V_per_m2": -22.3, "asymmetry": 0.53, "isotope": "17O", "quadrupole_coupling_size_MHz": 13.8, "highest_NQR_line_MHz": 3.96}, "O4": {"Vzz_1e21_V_per_m2": -21.7, "asymmetry": 0.6, "isotope": "17O", "quadrupole_coupling_size_MHz": 13.5, "highest_NQR_line_MHz": 3.8}, "N1": {"Vzz_1e21_V_per_m2": -10.9, "asymmetry": 0.32, "isotope": "14N", "quadrupole_coupling_size_MHz": 5.4, "highest_NQR_line_MHz": 4.49}, "N2": {"Vzz_1e21_V_per_m2": -11.6, "asymmetry": 0.24, "isotope": "14N", "quadrupole_coupling_size_MHz": 5.76, "highest_NQR_line_MHz": 4.66}, "N3": {"Vzz_1e21_V_per_m2": -1.33, "asymmetry": 0.31, "isotope": "14N", "quadrupole_coupling_size_MHz": 0.657, "highest_NQR_line_MHz": 0.543}, "N4": {"Vzz_1e21_V_per_m2": -1.3, "asymmetry": 0.31, "isotope": "14N", "quadrupole_coupling_size_MHz": 0.642, "highest_NQR_line_MHz": 0.532}, "Cl1": {"Vzz_1e21_V_per_m2": 40.9, "asymmetry": 0.03, "Vzz_axis": "towards a neighbouring C", "isotope": "35Cl", "quadrupole_coupling_size_MHz": 80.9, "highest_NQR_line_MHz": 40.4}, "Cl2": {"Vzz_1e21_V_per_m2": 47.6, "asymmetry": 0.28, "Vzz_axis": "towards a neighbouring N", "isotope": "35Cl", "quadrupole_coupling_size_MHz": 94.1, "highest_NQR_line_MHz": 47.7}}}, "ground_state": {"method": "r²SCAN+rVV10", "program": "dft", "energy_above_hull_meV_per_atom": 821, "magnetic_order": "none"}, "notes_on_the_results": {"notes": ["By Löwdin's projections, Cl1's p orbital along the axis of Vzz holds 1.19 electrons, and the two across it 1.91 each on average; Cl2's p orbital along the axis of Vzz holds 1.07 electrons, and the two across it 1.91 each on average. These counts move charge from anions to cations, so they compare only between sites with like neighbours, and to about 0.03 electron. In our tests such counts followed large changes of a gradient, but not always those of about 10%.", "The remaining notes are on the crystal's structure and ground state.", "In our tests on crystals of molecules, so narrow a gap in r²SCAN+rVV10 was typically 25 to 40% narrower than HSE06's, which may itself be too narrow."]}, "run_times": {"this_property": ["r²SCAN+rVV10 single point with electric field gradients (48 atoms, 60 k-points): 34 s on 16 vCPUs (Intel Xeon).", "r²SCAN+rVV10 single point (48 atoms, 60 k-points): 67 s on 16 vCPUs (Intel Xeon).", "Together these used 27 vCPU-minutes."]}}